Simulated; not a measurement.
{"what": "Modifying a surface, as before an etch: added Br, on bare Cu(110)", "coverage": "2 Br atoms in the cell, which is 2.8 per nm², or 1/4 for each (1×1) cell of the unreconstructed face", "series": "The coverage changes, through 1, 2, 4, 6, 8 and 12 in the cell.", "method": "Plane-wave PAW DFT in our DFT code, with a smooth cutoff centred on 570 eV, a Γ-centred 3×5 mesh, a dipole correction, and Gaussian smearing of 0.2 eV, extrapolated to zero. Slabs and gases were relaxed in r²SCAN+rVV10. RPBE and rev-vdW-DF2 are single points on the r²SCAN+rVV10 structures and lattice, and of those only rev-vdW-DF2 has dispersion. The cell keeps the untreated lattice, so a modified layer can be strained. Energies have no zero-point, thermal or spin–orbit terms, and none is a barrier. Each slab's energy had a search for lower electronic states, spin-polarised ones included. Each gas is the lowest of a few shapes, in each functional's own lowest spin, which needn't be the measured ground state.", "starting_surface": "Cu₆₄, over 71.7 Å². The slab was cut from the bulk crystal, with 8 atomic layers. The lowest 3 are held at the bulk's places.", "search": "Basin hopping with short anneals, on the learned potentials PET-MAD-XS and PET-MAD-S (1.6), which have no spin, tried 7,821 structures, with the added atoms on the surface, in its bonds and beneath it. The lowest structures with other added elements were also tried here, first on a learned potential. The surface's own atoms could move, but none was added or lost. A structure didn't count if a molecule had come off, if two like added atoms had bonded, if one lay among the held atoms, or if it stood over 6 Å above the starting top. DFT calculated 16 of them and relaxed 5, with PET-MAD-S choosing the optimiser's steps. DFT ranked them without spin, apart from the few that had a search for lower states, and then tried 1 of the others again with spin. The lowest in this cell needn't be the real surface's form, nor one that it can reach.", "known_errors": "This kind's check against measurements passed for structures, and missed for energies and levels. In r²SCAN+rVV10, 25 bond lengths of adatoms on metals, Si and Ge were off by a mean 1.3% (0.03 Å), and the commonest site was right in all 30 layers, though for I on Ni(100) the lowest structure was a rebuilt one, and not the measured overlayer. It overbound H, O, Cl and I on metals by a mean 12% of the bond to the free atom (0.41 eV in 14 cases, against a mark of 8%), and by 28% in the four with a halogen. On those 14, rev-vdW-DF2 erred by 12% and RPBE by 5%. They take the lowest calculated coverage, which can be below the measured one. In r²SCAN+rVV10, eight changes of a work function, ionisation energy or electron affinity were off by a mean 38% (0.51 eV, against a mark of 25%), and 11 of 12 measured signs were right. The largest error was 87% (2.6 eV), for O on diamond, where the search found a rebuilt layer that the real surface needn't have. Against nine measured enthalpies of reactions among main-group gases, the bare electronic energies were off by a mean 2% (0.16 eV) in r²SCAN+rVV10, 8% in RPBE, 5% in rev-vdW-DF2 and 2% in HSE06. Against four of tungsten's fluorides, which also lack spin–orbit coupling, r²SCAN+rVV10 overbound by a mean 7% (0.9 eV). Removal energies haven't been checked against measurements, and aren't etch rates. They can jump by several eV between coverages, with how well the hole heals. Of about 1,600 whose remaining atoms another calculation also reached, a fifth were over 10% lower with the rest in its lowest known form. RPBE's removal energies can be far below the others'. In one test each on Si, TiN and HfO₂, relaxing the slabs in RPBE at its own volume raised them by 1, 5 and 19% (up to 0.65 eV), which closed under a fifth of that difference. A second search, twice as hard and from another seed, ended over 0.05 eV a cell above or below the first in 3 of 78 plain overlayers, and in 33 of 76 rebuilt layers. Those 33 differed by a median 3% of the mean reaction energy (0.04 eV), and four by over 10%. On the same structures and one k-point, VASP differed from our DFT code by a mean 0.7% in both 173 reaction energies (0.01 eV) and 100 removal energies (0.03 eV).", "lowest_structure_in_r²SCAN+rVV10": "The added atoms lie on the surface, and break none of its back bonds.", "reaction_energies_eV (negative is downhill)": [{"reaction": "1/2 Br₂(g) → Br(surface)", "mean_from_the_starting_surface": {"r²SCAN+rVV10": -2.38, "RPBE": -1.63, "rev-vdW-DF2": -2.03}, "methods_on_its_sign": "they agree", "mean_from_1_to_2_in_the_cell": {"r²SCAN+rVV10": -2.41, "RPBE": -1.63, "rev-vdW-DF2": -2.05}}, {"reaction": "Br(g) → Br(surface)", "mean_from_the_starting_surface": {"r²SCAN+rVV10": -3.55, "RPBE": -2.75, "rev-vdW-DF2": -3.27}, "methods_on_its_sign": "they agree"}, {"reaction": "HBr(g) → Br(surface) + 1/2 H₂(g)", "mean_from_the_starting_surface": {"r²SCAN+rVV10": -1.86, "RPBE": -1.15, "rev-vdW-DF2": -1.59}, "methods_on_its_sign": "they agree"}], "taking_off_an_atom": {"about": "The energy to take one atom of the surface into the gas, alone or with ligands from within 5 Å. PET-MAD-S ranked up to 12 unlike atoms that have enough within that reach, mostly with only their own and the nearest others, and DFT relaxed what the easiest of those left behind. That had no further search, so each value is an upper bound on its reaction's energy in this cell. A lone atom was taken from a modified site. Bonds and moves are net changes, since a like atom can drop into the hole. Only these products were tried.", "from_this_surface": [{"leaves_as": "Cu(g)", "its_unpaired_electrons_in_r²SCAN+rVV10": 1, "energy_eV": {"r²SCAN+rVV10": 4.41, "RPBE": 3.3, "rev-vdW-DF2": 3.84}, "methods_on_the_sign": "they agree", "bonds_cut": {"Cu–Cu": 7, "Cu–Br": 1}, "net_bonds_gained_by_the_rest": {"Cu–Br": 2}, "atoms_tried": 2, "largest_move_of_the_rest_Å": 1.8}, {"leaves_as": "CuBr(g)", "its_unpaired_electrons_in_r²SCAN+rVV10": 0, "energy_eV": {"r²SCAN+rVV10": 4.46, "RPBE": 2.76, "rev-vdW-DF2": 3.76}, "methods_on_the_sign": "they agree", "bonds_cut": {"Cu–Cu": 7, "Cu–Br": 1}, "its_ligands": "It had 1 of its 1 ligand already.", "atoms_tried": 6, "largest_move_of_the_rest_Å": 0.13}, {"leaves_as": "CuBr₂(g)", "its_unpaired_electrons_in_r²SCAN+rVV10": 1, "energy_eV": {"r²SCAN+rVV10": 5.16, "RPBE": 3.15, "rev-vdW-DF2": 4.41}, "methods_on_the_sign": "they agree", "bonds_cut": {"Cu–Cu": 7, "Cu–Br": 3}, "its_ligands": "It had 1 of its 2 ligands, and took 1 from other atoms.", "atoms_tried": 3, "largest_move_of_the_rest_Å": 0.1}], "from_the_starting_surface": [{"leaves_as": "Cu(g)", "its_unpaired_electrons_in_r²SCAN+rVV10": 1, "energy_eV": {"r²SCAN+rVV10": 4.51, "RPBE": 3.31, "rev-vdW-DF2": 3.91}, "methods_on_the_sign": "they agree", "bonds_cut": {"Cu–Cu": 7}, "atoms_tried": 3, "largest_move_of_the_rest_Å": 0.06}]}, "the_modified_layer": {"about": "All in r²SCAN+rVV10, as means over each group. For the surface's own atoms, two numbers are the values before and after the modification. Bonds are judged by distance. A back bond joins two of the starting surface's atoms, other than H and terminal groups, and counts as broken once it's 25% longer or another atom has gone into it. ICOHP (more negative for a stronger covalent bond, and not a bond energy) and the bond order ICOBI come from our DFT code's own, still provisional projection, and compare only between bonds of the same elements. Bader's charges are left out where their basins are in doubt. Löwdin's depend on the projection, and show only trends.", "added_atoms": [{"atoms": "2 Br, bonded to 2 Cu", "height_over_those_Å": 1.98, "Bader_charge_e": -0.46, "Löwdin_charge_e": -0.45, "Br–Cu": {"length_Å": 2.363, "ICOHP_eV": -1.76, "ICOBI": 0.27}}], "lowest_and_highest_added_atom_over_the_starting_top_Å": [2.04, 2.04], "mean_distance_to_the_nearest_like_added_atom_Å": {"Br": 4.33}, "the_surface's_atoms": [{"atoms": "4 Cu, bonded to 1 Br of the added atoms", "rise_Å": 0.06, "Bader_charge_e": [0.0, 0.18], "change_of_Löwdin_charge_e": 0.18, "back_bonds_an_atom": {"before": 7.0, "kept": 7.0}, "kept_back_bonds": {"to": "Cu", "length_Å": [2.474, 2.512], "ICOHP_eV": [-0.93, -0.85], "ICOBI": [0.142, 0.127]}}], "broken_back_bonds_in_the_cell": 0}, "levels_eV": {"work_function_before_and_after": {"r²SCAN+rVV10": [4.54, 5.23], "RPBE": [4.3, 4.97], "rev-vdW-DF2": [4.73, 5.31]}, "its_change": {"r²SCAN+rVV10": 0.68, "RPBE": 0.68, "rev-vdW-DF2": 0.59}}, "other_structures": {"others_that_r²SCAN+rVV10_relaxed_to_within_0.01_to_0.2_eV_a_cell": 3, "some_with_other_sites_or_bonds (which needn't be the next lowest)": [{"r²SCAN+rVV10_energy_above_this_one_eV_a_cell": 0.13, "added_atoms": "2 Br bonded to 4 Cu. Broken bonds of the surface's own: 0."}, {"r²SCAN+rVV10_energy_above_this_one_eV_a_cell": 0.52, "added_atoms": "1 Br bonded to 3 Cu; 1 Br bonded to 4 Cu. Broken bonds of the surface's own: 6. New ones: 4."}]}, "structure": {"about": "Relaxed in r²SCAN+rVV10, in Cartesian Å, and without its 32 deepest atoms.", "cell": [[10.07, 0.0, 0.0], [0.0, 7.121, 0.0], [0.0, 0.0, 28.0]], "added": ["Br 6.29 3.68 12.76", "Br 3.79 0.15 12.76"], "others": ["Cu 2.49 7.12 10.79", "Cu 7.58 3.56 10.79", "Cu 5.01 3.56 10.78", "Cu 5.06 7.12 10.78", "Cu 10.06 0.00 10.70", "Cu 0.01 3.56 10.70", "Cu 7.57 0.00 10.69", "Cu 2.50 3.56 10.69", "Cu 8.81 1.79 9.56", "Cu 1.26 5.35 9.56", "Cu 8.81 5.33 9.56", "Cu 1.26 1.77 9.56", "Cu 6.30 1.77 9.54", "Cu 3.77 1.79 9.54", "Cu 3.77 5.33 9.54", "Cu 6.30 5.35 9.54", "Cu 5.04 3.56 8.30", "Cu 5.03 7.12 8.30", "Cu 7.55 3.56 8.30", "Cu 2.52 0.00 8.30", "Cu 7.56 7.12 8.27", "Cu 2.51 3.56 8.27", "Cu 10.07 0.00 8.26", "Cu 0.00 3.56 8.26", "Cu 3.78 1.77 7.03", "Cu 6.29 5.33 7.03", "Cu 6.29 1.78 7.02", "Cu 3.78 5.34 7.02", "Cu 8.81 1.78 7.02", "Cu 1.26 5.34 7.02", "Cu 8.81 5.34 7.02", "Cu 1.26 1.78 7.02"]}, "run_times": ["r²SCAN+rVV10 relaxation of the starting surface in our DFT code, with other functionals' single points (64 atoms): 1,625 s on 16 vCPUs (AMD EPYC).", "r²SCAN+rVV10 relaxations of a gas in our DFT code, with other functionals' single points, 7 runs (1 to 3 atoms): 29 to 1,428 s each on 8 vCPUs (AMD EPYC, Intel Xeon).", "relaxations with the treatment undone, on the learned potential PET-MAD-S (1.6): 25 s on 32 vCPUs (AMD EPYC).", "r²SCAN+rVV10 relaxations of the surfaces that products leave behind, in our DFT code, with other functionals' single points, 2 runs (63 atoms): 877 to 7,950 s each on 32 vCPUs (AMD EPYC, Intel Xeon).", "basin hopping on the learned potentials PET-MAD-XS and PET-MAD-S (1.6), 2 runs (66 atoms): 666 to 704 s each on 16 vCPUs (Intel Xeon).", "r²SCAN+rVV10 relaxations of a coverage's candidates in our DFT code, with other functionals' single points, 2 runs (66 atoms): 704 to 3,000 s each on 32 vCPUs (AMD EPYC, Intel Xeon).", "relaxations with a learned potential, and not DFT (66 atoms): 1 s on one shared H100."]}